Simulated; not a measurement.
{"property": "binding of a point defect to a dislocation", "host": "GaAs", "host_structure": "zinc-blende", "dislocation": "90° Shockley partial", "burgers_vector": "1/6⟨112⟩, 2.31 Å long", "line": "⟨110⟩", "glide_plane": "{111}", "core": "Ga core", "form": "glide set, with the double-period reconstruction", "defect": "Ga in place of As", "series": ["Substitutes for As, and its vacancy, at the 90° Shockley partial (Ga core; double period) in GaAs, by defect", "Ga in place of As at the dislocations of GaAs, by dislocation"], "definition": "The defect's energy in the perfect crystal less that at its best place found at the core, each over the same cell without it, so that a positive value means attraction. The defect is defined by the atoms added and removed, and may take any shape. The main value has the Fermi level at the middle of each method's own gap, and on each side the charge that HSE06 makes stable there, among those found. The cores' own bands keep their filling.", "cell": "A periodic cell of 576 atoms, 16.0 Å long along the line, has two straight dislocations of opposite sign, joined by a ribbon of intrinsic stacking fault. Each lies 20 Å from the nearest other, and the cell was strained to cancel its mean stress, except along the line. The two cores are chemically unlike, and can carry opposite charges, which shifts each one's electrostatic potential. One dislocation takes the defect.", "method": "Plane-wave PAW DFT in our DFT code, at 0 K, with no vibrations or spin–orbit coupling. Every run has a cutoff of 330 eV (the middle of its fade, and below the program's default for many elements), with our DFT code's larger frozen core for As, and Gaussian smearing of 0.01 eV. r²SCAN relaxed the structures, at its own lattice. The values in HSE06 and a dielectric-dependent r²SCAN hybrid (8.6% exact exchange, which is 1/ε∞ in r²SCAN) are single points on those. Each supercell's energy follows our DFT code's search for lower electronic states, magnetic ones included. The reference is a perfect supercell of 576 atoms with the same length along the line. Forces are under 0.02 eV/Å, at the k-point (¼, ¼, ¼). Charged cells have Kumagai and Oba's correction, with r²SCAN's static permittivity (a mean of 13.7), and the two cells are aligned by the potential at the atoms farthest from the cores. A charge counts only where our own test finds its carriers bound to the defect, and not spread through the cell or along a core. A carrier that only a hybrid's own relaxation would trap is missed.", "search": "At the core the learned potential PET-MAD made 64 relaxations, from unlike sites and from random leaps. At each charge of the main search another learned potential relaxed 44 starts. DFT relaxed 26 structures: the lowest of those and some sites picked for their strain or bonding, and at other charges its own lowest and some with a bond opened. The perfect crystal was searched likewise, with 15 in DFT.", "known_errors": "This kind of calculation missed its small check against measurements. In Si, r²SCAN binds neutral O 44% and neutral B 90% more strongly than measured, and neutral Au 53% more weakly, though measurements average over sites. A weaker check of sites, mostly against images of nitride alloys, passed with 9 of 10: in eight cases in GaN, AlN and diamond (four from one experiment) r²SCAN puts the solute on the observed side of the core, as its size alone would, and in GaN it picks the dislocation that gathers more Al, but not the one that gathers more Mg. Binding energies in other hosts, and the charge levels, are unchecked. In 15 repeats, a cell with 1.8 times the atoms changed r²SCAN's binding by 0.025 eV (3%) on average, and by up to 0.08 eV (20%) for a charged dopant in GaAs. In 5, a longer line changed it by 0.016 eV (1%) on average. In 29 random cases, two searches from different seeds, one twice as wide and neither with exchanges of atoms, gave main values within 0.05 eV in 25. For a vacancy and an interstitial in SiC they differed by 0.6 and 0.7 eV (19 and 66%). In 6 cases the energy at some charge differed by over 0.1 eV, so the other charges and the levels are less sure. On 67 bindings in 14 semiconductors, r²SCAN in VASP differed by 0.024 eV (2%) on average, and at most by 0.18 eV (43%), for Cu in InP. That leaves out five in which VASP ended in another spin state, and those in which it gave no value. In 58 tests of r²SCAN, PBEsol and RPBE on small cells, these settings gave forces within 0.5% of those at 600 eV with the default cores.", "charge": {"at_the_core": 0, "in_the_perfect_crystal": -1}, "binding_energy_eV": {"r²SCAN": 1.18, "HSE06": 1.36, "dielectric-dependent r²SCAN hybrid": 1.21}, "by_charge": {"+3": {"r²SCAN at the core": "5 Ga at 2.38–2.85 Å, 1.0 μB, but not stable while the clean core is neutral, so the core itself may hold these carriers", "r²SCAN in the perfect crystal": "not calculated"}, "+2": {"r²SCAN at the core": "5 Ga at 2.38–2.83 Å, 0.0 μB", "r²SCAN in the perfect crystal": "4 Ga at 2.40–2.53 Å, 0.0 μB, and metastable, as freeing carriers to a band gains 0.10 eV"}, "+1": {"r²SCAN at the core": "5 Ga at 2.41–2.86 Å, 1.0 μB", "r²SCAN in the perfect crystal": "4 Ga at 2.42–2.57 Å, 1.0 μB", "binding_eV": {"r²SCAN": 1.58}}, "0": {"r²SCAN at the core": "5 Ga at 2.42–2.87 Å, 0.0 μB", "r²SCAN in the perfect crystal": "4 Ga at 2.40–2.49 Å, 0.0 μB", "binding_eV": {"r²SCAN": 1.45, "HSE06": 1.72}}, "−1": {"r²SCAN at the core": "4 Ga at 2.45–2.54 Å, 1.0 μB, and metastable, as freeing carriers to a band gains 0.30 eV", "r²SCAN in the perfect crystal": "4 Ga at 2.38–2.52 Å, 1.0 μB"}, "−2": {"r²SCAN at the core": "4 Ga at 2.41–2.45 Å, 0.0 μB, but not stable while the clean core is neutral, so the core itself may hold these carriers", "r²SCAN in the perfect crystal": "4 Ga at 2.36 Å, 0.0 μB"}}, "charge_levels": {"about": "Transitions between the charges that count, in eV above the perfect crystal's valence edge, so with no shallow, hydrogen-like ones. HSE06 has only the charges that r²SCAN makes stable in or near its gap, at the core or in the crystal. The core's are given only within the window in which the clean core stays neutral, as judged by the clean array's bands and by opening a bond to trap two carriers. Here it's narrowed by a deeper trap, which separate runs found by relaxing a guest's charged form without the guest.", "r²SCAN": {"crystal's_gap": 0.96, "in_the_perfect_crystal": {"+1/0": 0.05, "0/−1": 0.21, "−1/−2": 0.52}, "window": [0.25, 0.82], "at_the_core": {"+2/0": 0.3}, "binding_eV_with_the_Fermi_level_at_the_window's_ends": [1.51, 0.54]}, "HSE06": {"crystal's_gap": 1.36, "in_the_perfect_crystal": {"+1/0": 0.13, "0/−1": 0.33, "−1/−2": 0.73}, "window": [1.19], "at_the_core": {"+2/0": 0.54}, "binding_eV_with_the_Fermi_level_at_the_window's_ends": [1.68, 0.4]}}, "by_place": {"about": "r²SCAN's binding at each unlike place that it relaxed, with the charge 0 there and in the perfect crystal. It leaves out 1 where the defect didn't hold that charge or the other dislocation changed, which may be lower.", "columns": ["x from the core's middle (Å)", "y", "the clean site's volume (% over the crystal's)", "nearest atoms", "binding (eV)"], "rows": [[-0.1, -0.4, 2.2, "5 Ga at 2.42–2.87 Å", 1.45], [0.0, -0.4, 2.0, "5 Ga at 2.42–2.86 Å", 1.36], [-2.2, -3.5, 8.1, "4 Ga at 2.45–2.67 Å", 0.5], [-2.8, -3.7, 8.1, "3 Ga at 2.40–2.41 Å", 0.34], [3.3, 3.2, -3.4, "4 Ga at 2.36–2.65 Å", 0.26], [-2.3, -3.0, 8.1, "3 Ga at 2.43–2.46 Å", 0.24], [-10.5, -10.2, 0.2, "4 Ga at 2.39–2.49 Å", 0.04, "between the dislocations"]]}, "structures_in_r²SCAN": {"about": "Of the main states. Atoms are given in Å from the guest, with z along the line, and at the core y normal to {111}. The crystal's nearest neighbours are 2.45 Å apart. A Löwdin charge depends on its basis, and suits only a comparison of the two places.", "clean_core": {"period_ang": 8.02, "in_8.02_ang_of_line": {"rings_of_3_4_5_or_7_atoms": {"5": 4, "7": 8}, "atoms_without_their_four_usual_neighbours": {"Ga bonded to 3 As and 1 Ga": 4}}, "shortest_and_longest_bonds_ang": {"Ga–As": [2.4, 2.6], "Ga–Ga": [2.47, 2.47]}, "least_and_greatest_bond_angle_deg": [92, 136]}, "at_the_core": {"ang_from_the_core's_middle": 0.4, "side": "level with its middle", "clean_site's_Voronoi_volume_percent_over_the_crystal's": 2.2, "clean_site's_neighbours": {"Ga": 4}, "nearest_atoms": "5 Ga at 2.42–2.87 Å", "ang_off_its_site": 0.72, "host_atoms_that_moved_over_0.3_bonds": 1, "Lowdin_charge_e": -0.21, "moment_added_to_the_cell_muB": 0.0, "atoms": ["Ga 0.00 0.00 0.00", "Ga 0.10 -2.37 0.47", "Ga 0.07 1.01 2.20", "Ga -0.54 0.98 -2.20", "Ga 2.64 0.88 0.53", "Ga -2.64 0.90 0.67", "As 0.01 3.34 -1.61", "As 1.36 -3.28 -1.51", "As -2.28 -3.24 0.55", "As 0.86 0.01 -3.93", "As -3.95 0.01 -1.27", "As -0.01 3.43 2.48", "As 4.01 -0.01 -1.39", "Ga 0.32 -2.39 -3.57", "As 1.36 -3.29 2.42", "Ga -1.04 4.20 0.41", "Ga -2.78 0.98 -3.20", "As 0.79 -0.03 4.30"]}, "in_the_perfect_crystal": {"nearest_atoms": "4 Ga at 2.38–2.52 Å", "ang_off_its_site": 0.07, "host_atoms_that_moved_over_0.3_bonds": 0, "Lowdin_charge_e": -0.25, "moment_added_to_the_cell_muB": 1.0, "guest's_Hirshfeld_moment_muB": 0.2, "charge_correction_eV": 0.05, "atoms": ["Ga 0.00 0.00 0.00", "Ga -1.19 0.84 1.88", "Ga 2.22 0.85 -0.11", "Ga -0.08 -2.38 -0.13", "Ga -1.19 0.81 -2.07", "As 1.10 -3.25 1.90", "As 3.44 0.04 1.91", "As -0.06 0.03 3.94", "As -1.18 3.28 -2.04", "As -1.20 3.30 1.99", "As -3.52 0.03 1.99", "As 3.48 0.03 -2.06", "As 2.32 3.31 -0.05", "As 1.13 -3.30 -2.07", "As -2.36 -3.30 -0.06", "As -3.51 0.00 -2.04", "As -0.01 0.00 -4.06"]}}, "run_times": ["r²SCAN relaxation of the host alone in the dipole's cell, with a search for lower electronic states, in our DFT code (576 atoms): 49 s on one H100.", "a search of a defect's sites and shapes, with the learned potential PET-MAD, 2 runs (576 atoms): 180 to 379 s each on 16 vCPUs (AMD EPYC, Intel Xeon).", "r²SCAN relaxation of the defect in the dipole's cell, with a search for lower electronic states, in our DFT code, 25 runs (576 atoms): 44 to 207 s each on one H100.", "r²SCAN relaxation of the defect in the dipole's cell, with a search for lower electronic states, in our DFT code (576 atoms): 148 s on one H200.", "relaxations with a learned potential, and not DFT, 11 runs (576 atoms): 7 to 14 s each on one shared H100.", "r²SCAN relaxation of the host after the guest has left, in the dipole's cell, with a search for lower electronic states, in our DFT code, 3 runs (576 atoms): 70 to 75 s each on one H100.", "HSE06 single point of the defect in the dipole's cell, with a search for lower electronic states, in our DFT code, 4 runs (576 atoms): 100 to 107 s each on one H100.", "HSE06 single point of the host alone in the dipole's cell, with a search for lower electronic states, in our DFT code (576 atoms): 87 s on one H200.", "r²SCAN relaxation of carriers that the clean core traps, in the dipole's cell, with a search for lower electronic states, in our DFT code, 2 runs (576 atoms): 49 to 93 s each on one H200.", "HSE06 single point of carriers that the clean core traps, in the dipole's cell, with a search for lower electronic states, in our DFT code (576 atoms): 87 s on one H200.", "dielectric-dependent r²SCAN hybrid single point of the defect in the dipole's cell, with a search for lower electronic states, in our DFT code (576 atoms): 129 s on one H100.", "dielectric-dependent r²SCAN hybrid single point of the host alone in the dipole's cell, with a search for lower electronic states, in our DFT code (576 atoms): 120 s on one H200.", "r²SCAN relaxation of the host alone in the perfect supercell, with a search for lower electronic states, in our DFT code (576 atoms): 41 s on one H100.", "r²SCAN relaxation of the defect in the perfect supercell, with a search for lower electronic states, in our DFT code, 9 runs (576 atoms): 51 to 236 s each on one H200.", "r²SCAN relaxation of the defect in the perfect supercell, with a search for lower electronic states, in our DFT code, 6 runs (576 atoms): 48 to 174 s each on one H100.", "HSE06 single point of the defect in the perfect supercell, with a search for lower electronic states, in our DFT code, 4 runs (576 atoms): 88 to 1,352 s each on one H200.", "HSE06 single point of the host alone in the perfect supercell, with a search for lower electronic states, in our DFT code (576 atoms): 87 s on one H200.", "HSE06 single point of the defect in the perfect supercell, with a search for lower electronic states, in our DFT code (576 atoms): 174 s on one H100.", "dielectric-dependent r²SCAN hybrid single point of the defect in the perfect supercell, with a search for lower electronic states, in our DFT code (576 atoms): 130 s on one H200.", "dielectric-dependent r²SCAN hybrid single point of the host alone in the perfect supercell, with a search for lower electronic states, in our DFT code (576 atoms): 114 s on one H200."]}